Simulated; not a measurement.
{"formula": "CaYCu4Si4", "space_group": "P4/mmm", "property": "relaxed structure and formation energy", "method": {"name": "r²SCAN", "program": "dft", "known_error": "On alloys and other crystals with few anions or none in our tests, it missed measured formation enthalpies by 0.05 eV per atom and volumes by 1.5% on average. Its competing phases and elements may have used one too. Put on one zero, their energies agreed within 0.13 meV per atom in nine of ten, but about one magnetic run in fifty ended in another state."}, "notes": ["A learned potential took the relaxation's first steps, and DFT finished it. No distortion of lower symmetry was looked for, except any that an order of spins or orbitals brings, so the crystal may be unstable against one.", "The hull is built from a list of measured and predicted phases of these elements, in the same method. Most of those were relaxed by a learned potential and then loosely by DFT, which in a few left the potential's cell as it was.", "In our tests the cohesive energies of 22 transition metals missed by 0.4 eV per atom on average, and a compound carries its elements' errors in proportion.", "The states at the Fermi level are averaged over about 0.1 eV.", "A label such as Si1 counts that element's sites, in the structure's order.", "The formation energy is relative to fcc Ca, hcp Y (ferromagnetic in r²SCAN, unlike the real metal; the moments lower that metal by about 40 meV per Y atom), fcc Cu and diamond Si.", "Our list of phases has no other structure of this formula, so none was compared."], "values": {"formation_energy_eV_per_atom": -0.534, "energy_above_hull_meV_per_atom": 0, "cohesive_energy_eV_per_atom": 4.58, "band_gap_eV": 0.0, "states_at_fermi_level_per_eV_per_atom": 0.24, "unenhanced_sommerfeld_coefficient_mJ_per_K2_per_mol_of_atoms": 0.57, "density_g_per_cm3": 5.21, "volume_Å3_per_atom": 15.78, "magnetic_order": "none", "dimensions_of_bonding": 3, "is_polar": false, "nearest_neighbours_Å": {"Si–Si": 2.34, "Cu–Si": 2.38, "Y–Si": 3.05, "Ca–Si": 3.06}, "neighbours": {"Ca": "8 Si at 3.06 Å and 8 Cu at 3.19 Å", "Y": "8 Si at 3.05 Å and 8 Cu at 3.17 Å", "Cu": "4 Si at 2.38 Å, 4 Cu at 2.82 Å, 2 Y at 3.17 Å and 2 Ca at 3.19 Å", "Si1": "1 Si at 2.34 Å, 4 Cu at 2.38 Å and 4 Y at 3.05 Å", "Si2": "1 Si at 2.37 Å, 4 Cu at 2.38 Å and 4 Ca at 3.06 Å"}, "shortest_distances_of_other_pairs_Å": {"Ca–Ca": 3.99, "Y–Y": 3.99}, "lowest_mixture_of_other_formulas": [{"formula": "CaCu2Si2", "space_group": "I4/mmm", "share_of_atoms": 0.5, "formation_energy_eV_per_atom": -0.432, "structure_is_from": "the Materials Project"}, {"formula": "YCu2Si2", "space_group": "I4/mmm", "share_of_atoms": 0.5, "formation_energy_eV_per_atom": -0.632, "structure_is_from": "the Materials Project"}], "energy_above_that_mixture_meV_per_atom": -2}, "structure": {"cell": {"a": 3.989, "c": 9.918}, "sites": [["Ca", "1a", 0, 0, 0], ["Y", "1d", 0.5, 0.5, 0.5], ["Cu", "4i", 0, 0.5, 0.251], ["Si", "2g", 0, 0, 0.3819], ["Si", "2h", 0.5, 0.5, 0.1196]], "relaxed_in": "r²SCAN", "before_relaxation": {"source": "a calculated one, made by putting other elements into a structure from the Materials Project or the Crystallography Open Database and relaxing it with the learned potential PET-OMat", "space_group": "P4/mmm", "cell": {"a": 4.011, "c": 9.938}, "sites": [["Ca", "1a", 0, 0, 0], ["Y", "1d", 0.5, 0.5, 0.5], ["Cu", "4i", 0, 0.5, 0.2513], ["Si", "2g", 0, 0, 0.3819], ["Si", "2h", 0.5, 0.5, 0.1195]]}}, "notes_on_the_results": {"notes": ["No lower state came from starting with parallel spins."]}, "run_times": {"relaxation_and_ground_state": ["The learned potential PET-MAD, first guess at the structure, which DFT may not use (10 atoms): 11 s on 4 vCPUs (Intel Xeon).", "r²SCAN single point, 5 runs (10 atoms): from 9 s (196 k-points, light settings) to 21 s (588 k-points) on 4 vCPUs (AMD EPYC), summing to 70 s.", "r²SCAN relaxation, 2 runs (10 atoms): 10 s (256 k-points, 5 steps) and 12 s (588 k-points, 4 steps) on 16 vCPUs (AMD EPYC).", "r²SCAN single point with band energies (10 atoms, 294 k-points, bands at 149 k-points): 9 s on 16 vCPUs (AMD EPYC).", "Together these used 14 vCPU-minutes."]}}